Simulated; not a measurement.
{"formula": "AgBiS2", "space_group": "R-3m", "property": "quasiparticle band gap", "method": {"name": "G₀W₀ from r²SCAN with the DFT code's correction for the incomplete basis, without phonons or spin–orbit coupling, but for the values that name the coupling", "program": "The DFT code, with the basis correction from", "known_error": "In our tests on 29 compounds of Ag, G₀W₀ from r²SCAN with the basis correction and the self-energy's diagonal alone missed 16 measured band gaps by 0.2 eV on average (by 7% in the median) and by 0.4 at worst, and was too wide in 4 and too narrow in 12. It lay from 0.27 eV below to 0.70 eV above the 13 measured optical gaps, which excitons can lower, and differed from them by 9% in the median. Spin–orbit coupling was included in those tests. In our tests on nine simple compounds of Tl, Pb or Bi, with an extrapolated basis, G₀W₀ from r²SCAN was 0.3 eV too wide on average with spin–orbit coupling."}, "notes": ["For the gap with spin–orbit coupling, each band edge is moved as the coupling moves it in r²SCAN.", "Coordinates of k are in the reciprocal axes of the conventional cell.", "The remaining notes are on the crystal's structure and ground state.", "A measured crystal that otherwise matches it is reported with a distortion to a lower symmetry, which the calculated one lacks.", "A real form can lie above another if it is made at high pressure or temperature. DFT can also misrank two forms, as r²SCAN puts rutile above anatase, and hcp Co above bcc."], "values": {"band_gap_eV": 1.14, "gap_type": "indirect", "valence_top_at": "near k = (0.22, 0.22, 0)", "conduction_bottom_at": "zone-boundary point k = (0, 0, 1.5)", "least_direct_gap_eV": 1.78, "least_direct_gap_at": "near k = (0.03, 0.03, 1.5)", "numerical_error_eV": 0.25, "quasiparticle_weight_at_valence_top": 0.76, "quasiparticle_weight_at_conduction_bottom": 0.79, "gap_between_the_same_states_in_r²SCAN_eV": 0.79, "gap_between_the_same_states_with_bare_exchange_eV": 6.0, "band_gap_with_spin_orbit_eV": 0.77, "conduction_bottom_with_spin_orbit_at": "Γ", "least_direct_gap_with_spin_orbit_eV": 1.36}, "measured": ["Measured on AgBiS2 (alloy, Fm-3m): band gap 0.98 eV (295 K, UV-Vis-NIR absorption).", "Measured on AgBiS2 (alloy, Fm-3m): band gap 0.79 eV (photothermal deflection spectroscopy).", "Measured on AgBiS2 (cubic distorted rocksalt, Fm-3m): optical gap 0.9 eV (bulk)."], "structure": {"cell": {"a": 4.027, "c": 19.014}, "sites": [["Ag", "3a", 0, 0, 0], ["Bi", "3b", 0, 0, 0.5], ["S", "6c", 0, 0, 0.2524]], "relaxed_in": "r²SCAN", "starting_structure": "a measured one from the Crystallography Open Database"}, "ground_state": {"method": "r²SCAN", "program": "dft", "energy_above_hull_meV_per_atom": 10, "band_gap_eV": 0.79, "band_gap_with_spin_orbit_eV": 0.37, "magnetic_order": "none"}, "notes_on_the_results": {"notes": ["On 196 k-points, with the screening and the empty bands cut off at 100 eV, G₀W₀'s gap is an unconverged 0.82 eV between the final edge states. Extrapolating the mesh, from 128 and 196 points, changes that by +0.01 eV. The DFT code's own correction for the incomplete basis, taken from two further runs on that finer mesh, one without it and one with it and with the program's own choice of bands and screening cutoff, changes it by +0.30 eV. An edge lies between the mesh's points, where the correction is interpolated. The numerical error is about ±0.25 eV, mostly from the basis. The basis's share of that error isn't measured for this crystal, but is taken as 40% of the correction, and at least 0.25 eV.", "The compact d levels of Ag converge very slowly with the basis in GW, so where they form a band edge, the gap rests on the DFT code's correction for that basis, and may be off by a few tenths of an eV.", "As is usual, this G₀W₀ takes only the self-energy's diagonal, and linearises the quasiparticle equation. The weights Z are from the runs without the basis correction.", "The DFT code gives the quasiparticle levels and their correction for the basis, and our own scripts extrapolate them in k-points and interpolate them onto a denser mesh of k-points.", "The remaining notes are on the crystal's structure and ground state.", "The crystal's relaxation began in space group P-3m1 with 12 atoms in the primitive cell, and ended within 0.03 Å of the higher symmetry of space group R-3m.", "The crystal lies 10 meV per atom above another structure of this formula, one from our own calculations in space group P3_121."]}, "run_times": {"this_property": ["G₀W₀@r²SCAN quasiparticle energies with their ground state (4 atoms, 128 k-points, 225 bands, 100 eV screening cutoff): 15 s on 4 vCPUs (AMD EPYC).", "G₀W₀@r²SCAN quasiparticle energies with their ground state (4 atoms, 196 k-points, 225 bands, 100 eV screening cutoff): 12 s on 16 vCPUs (AMD EPYC).", "r²SCAN single point with band energies, 2 runs (4 atoms, 256 k-points): 5 s (bands at 3 k-points) and 6 s (bands at 42 k-points) on 4 vCPUs (AMD EPYC).", "G₀W₀@r²SCAN quasiparticle energies without the basis correction, with their ground state (4 atoms, 196 k-points, 225 bands, 100 eV screening cutoff): 81 s on 4 vCPUs (Intel Xeon).", "G₀W₀@r²SCAN quasiparticle energies with the basis correction, with their ground state (4 atoms, 196 k-points, 148 bands, 100 eV screening cutoff): 78 s on 4 vCPUs (Intel Xeon).", "r²SCAN+SOC single point with band energies (4 atoms, 196 k-points, with a search for the band edges over many further k-points): 5 s on 16 vCPUs (AMD EPYC).", "Together these used 17 vCPU-minutes."]}}